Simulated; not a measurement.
{"formula": "LiInCl2", "space_group": "Ima2", "property": "orbital make-up of the electronic states", "method": {"name": "r²SCAN+rVV10, with Löwdin's projections of the states", "program": "our DFT code", "known_error": "In our tests on 61 crystals, our DFT code and VASP agreed within 0.05 eV on a centre and 1 point on a share nine times in ten, but another choice of orbitals often changes a share by 10 to 60% of itself, and typically moves a centre by 0.1 eV, or by 0.3 for an early metal's d and 0.7 for a metal's p."}, "notes": ["Our DFT code projects the states on free atoms' orbitals, made orthogonal by Löwdin's method, and our own script averages over energy, so counts and shares are approximate.", "A shell's centre is the mean energy of the middle 80% of its filled states, over all its element's atoms, and its marks are the means around their 10% and 90% points. Its count includes its share of the bonds, so a formally empty shell has one too.", "Energies are from the valence-band top, and states are counted down to −17 eV. A shell may have gaps between its marks, so its centre is a mean and needn't be a level. Weight in a distant band can pull a mark far out, and the centre too.", "The shares of the highest filled and the lowest empty state are means over any states that are degenerate with them. Those within 0.3 eV can differ, since a flatter band nearby can outweigh that state.", "The rest of the states lies in shells that aren't named, such as most elements' outer s, or in no orbital, as between the atoms. Most metals' empty p shells aren't projected on, so their neighbours' counts and shares take in part of that weight.", "These states are calculated without spin–orbit coupling, which would split In 5p.", "The remaining notes are on the crystal's structure and ground state.", "The gap of a halide in r²SCAN+rVV10 is typically 25 to 35% too narrow, by our tests."], "structure": {"cell": {"a": 6.943, "b": 9.274, "c": 6.223}, "sites": [["Li", "4b", 0.25, 0.1355, 0], ["In", "4b", 0.25, 0.6484, 0.0523], ["Cl", "4a", 0, 0, 0.8471], ["Cl", "4b", 0.25, 0.1284, 0.3702]], "relaxed_in": "r²SCAN+rVV10", "starting_structure": "a calculated one from the Alexandria database"}, "values": {"filled_shells": {"In 5s": {"electrons_per_atom": 1.7, "centre_eV": -2.6, "lower_mark_eV": -5.3, "upper_mark_eV": -0.4}, "In 5p": {"electrons_per_atom": 0.9, "centre_eV": null, "lower_mark_eV": null, "upper_mark_eV": -0.9}, "Cl 3p": {"electrons_per_atom": 5.6, "centre_eV": -3.1, "lower_mark_eV": -4.6, "upper_mark_eV": -2.0}}, "shares_within_0.3_eV_of_the_valence_band_top_percent": {"In 5s": 67, "Cl 3p": 26, "In 5p": 5, "the rest": 2}, "shares_within_0.3_eV_of_the_conduction_band_bottom_percent": {"In 5p": 80, "Cl 3p": 8, "In 5s": 4, "the rest": 8}, "shares_of_the_highest_filled_state_percent": {"In 5s": 68, "Cl 3p": 27, "In 5p": 3, "the rest": 1}, "shares_of_the_lowest_empty_state_percent": {"In 5p": 83, "Cl 3p": 6, "In 5s": 3, "the rest": 8}}, "ground_state": {"method": "r²SCAN+rVV10", "program": "our DFT code", "energy_above_hull_meV_per_atom": 34, "magnetic_order": "none"}, "notes_on_the_results": {"notes": ["Part of In 5p lies far down, among the s bands, which pull its lower mark down to −15.3 eV, and can pull its centre too, which comes out at −4.44 eV, so neither is given as a value.", "The remaining notes are on the crystal's structure and ground state.", "The crystal's relaxation began in space group Pna2_1 with 16 atoms in the primitive cell, and ended within 0.03 Å of the higher symmetry of space group Ima2."]}, "run_times": {"this_property": ["Our DFT code, r²SCAN+rVV10 single point with density of states (8 atoms, 5×5×5 k-mesh, 11×11×11 k-mesh for the density of states): 34 s on 16 vCPUs (Intel Xeon)."]}}